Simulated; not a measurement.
{"formula": "Zr5AlSn2", "space_group": "I4/mcm", "property": "electric field gradients and quadrupole couplings", "method": {"name": "r²SCAN", "program": "dft", "known_error": "In our tests on 74 crystals, none a known magnet or with a U, 83 quadrupole couplings lay typically 10% from the measured ones, but small ones can be far off, and in four salts with nearly degenerate d orbitals Fe's Mössbauer splittings were mostly 1.6 to 3 times too large."}, "notes": ["The gradients are for atoms at rest. Vzz is the tensor's principal value of largest size. A coupling is the size of eQVzz/h, for the isotope's tabulated quadrupole moment Q (Stone, IAEA, INDC(NDS)-0833, 2021). A site's number counts its element's sites in the structure's order.", "Spin–orbit coupling is left out, which can move the gradients at and beside Sn. In our tests it moved some heavy elements' by next to nothing, and Bi's in Bi₂Se₃ by over half.", "The gradients are those of the magnetic state, whose order, uneven filling of the orbitals or slight distortion can give a site a gradient or an asymmetry that the structure's symmetry forbids. Where it makes a site's atoms differ, the largest is given. An NQR line leaves out the hyperfine field of that order, which would split it."], "caution": "Some of these results are doubtful; see the notes after them.", "values": {"sites": {"Zr1": {"Vzz_1e21_V_per_m2": 10.6, "asymmetry": 0.0, "isotope": "91Zr", "quadrupole_coupling_size_MHz": 45.2, "highest_NQR_line_MHz": 13.6}, "Zr2": {"Vzz_1e21_V_per_m2": -2.28, "asymmetry": 0.55, "isotope": "91Zr", "quadrupole_coupling_size_MHz": 9.69, "highest_NQR_line_MHz": 2.76}, "Al": {"Vzz_1e21_V_per_m2": 1.5, "asymmetry": 0.0, "Vzz_axis": "along c (towards a neighbouring Al)", "isotope": "27Al", "quadrupole_coupling_size_MHz": 5.32, "highest_NQR_line_MHz": 1.6}, "Sn": {"Vzz_1e21_V_per_m2": 10.1, "asymmetry": 0.92}}}, "structure": {"cell": {"a": 11.233, "c": 5.537}, "sites": [["Zr", "4b", 0, 0.5, 0.25], ["Zr", "16k", 0.077, 0.2146, 0], ["Al", "4a", 0, 0, 0.25], ["Sn", "8h", 0.1637, 0.6637, 0]], "relaxed_in": "r²SCAN", "starting_structure": "a calculated one from the Materials Cloud three-dimensional crystals database, as copied in the data set Massive Atomic Diversity"}, "ground_state": {"method": "r²SCAN", "program": "dft", "energy_above_hull_meV_per_atom": 0, "magnetic_order": "ferromagnetic", "kind_of_order_is_decided_in_this_method": false}, "notes_on_the_results": {"notes": ["By Löwdin's projections, Al's p orbital along the axis of Vzz holds 0.73 electrons, and the two across it 0.93 each on average. These counts move charge from anions to cations, so they compare only between sites with like neighbours, and to about 0.03 electron. In our tests an imbalance of under 0.2 electron followed the gradient poorly.", "At Zr1, Zr2 and Sn, a coarser mesh of k-points may change the gradient by up to a quarter, or by 0.04 × 10²¹ V/m² where it is small.", "Where the asymmetry is near 1, Vzz's sign and axis say little.", "The remaining notes are on the crystal's structure and ground state.", "The magnetic order is undecided, since the lowest states are too close to rank with confidence. DFT often gives a metal weak moments that the real one lacks, so this one's may not be real."]}, "run_times": {"this_property": ["r²SCAN single point with electric field gradients, 2 runs (16 atoms, spin-polarised): 46 s (320 k-points) and 75 s (648 k-points) on 16 vCPUs (AMD EPYC).", "r²SCAN single point (16 atoms, 320 k-points, spin-polarised): 55 s on 16 vCPUs (AMD EPYC).", "Together these used 47 vCPU-minutes."]}}